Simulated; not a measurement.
{"material": "amorphous Lu₂O₃ on 4H-SiC", "family": "amorphous insulators on GaN and silicon carbide", "design": {"channel": "4H-SiC", "host": "Lu", "guest": null, "share": 0.1, "nitrogen": 0}, "what": "one periodic stack of partly crystallised Lu₂O₃ and 4H-SiC(0001), with two interfaces", "formula": "Lu38C120H24O69Si120", "method": "Quenched from the melt with the learned potential PET-MAD, and partly relaxed in r²SCAN with the channel's inner planes held. The barriers use this stack's line-up, HSE06 edges for the channel, and dielectric-dependent PBE0 edges for the vibrating glass. The channel is two mirrored halves, whose backs are capped with hydrogen and face each other across a gap.", "check_against_measurements": {"summary": "Barriers for holes were compared with 18 photoemission values from three groups, mostly of simple oxides on GaN. A change of insulator within one group's values was 0.63 eV off, against 1.03 eV for predicting no change, but among the metal oxides alone it was hardly better than predicting no change. Barriers for electrons failed the same check (1.6 eV off, no better than no change), and oxynitrides, the interface's own dipole and the other properties are unchecked.", "properties": {"barrier for holes": {"bar": "missed, with an error in a change of 0.63 eV, where 0.5 was allowed and predicting no change gives 1.03", "least_change_taken_as_resolved": "0.65 eV"}}, "failed": {"barrier for electrons": "an error in a change of 1.63 eV, against a bar of 0.50 and 1.60 for predicting no change"}}, "known_limit": "Against 12 measured cases on GaN and SiC, ten of this method's conduction edges were within about 0.8 eV, as often high as low. MgO's was about 3 eV too low, and that of an oxide of Al and Ti 1.5 eV too high. So a change in the barrier for electrons between insulators was no better than predicting none.", "caveats": ["By our own rule, a cell is partly crystallised if its cations' strongest Bragg peak is over half a perfect crystal's. Glassy ones have 0.15 to 0.4 of it, and some lie between.", "The hybrid's gaps of these glasses can miss those of real films by about 2 eV either way. Silica's is 9.9 eV against a measured 8.9 (Afanas'ev and Stesmans, 2000), and MgO's barriers on GaN are 2.3 eV for holes and 0.1 for electrons, against a measured 1.2 and 2.8 (Supardan and colleagues, 2019)."], "caution": "Some of these results are doubtful; see the notes after them.", "quench_ps": 14.1, "partly_crystallised": true, "strongest_bragg_peak_of_the_cations": 0.851, "barriers_ev": {"electrons": -0.368, "holes": 2.726}, "r2scan_gap_at_one_k_point_ev": 2.215, "largest_force_left_ev_angstrom": 0.252, "structure_from_learned_potential": {"lattice_angstrom": [[9.228, 5.328, 0.0], [-9.228, 5.328, 0.0], [0.0, 0.0, 44.556]], "sites_fractional": [["Si", 0.0066, 0.503, 0.6151], ["Si", 0.1655, 0.8359, 0.6143], ["Si", 0.9963, 0.006, 0.6161], ["Si", 0.1649, 0.3331, 0.6161], ["Si", 0.3355, 0.6649, 0.6157], ["Si", 0.3276, 0.1637, 0.6157], ["Si", 0.4993, 0.4983, 0.6164], ["Si", 0.6634, 0.836, 0.6157], ["Si", 0.4901, 0.997, 0.614], ["Si", 0.67, 0.3362, 0.6142], ["Si", 0.8369, 0.6702, 0.6149], ["Si", 0.8226, 0.1635, 0.6146], ["C", 0.1703, 0.6696, 0.601], ["C", 0.3283, 0.0008, 0.5998], ["C", 0.1643, 0.168, 0.6013], ["C", 0.333, 0.498, 0.6016], ["C", 0.4979, 0.8328, 0.6008], ["C", 0.4988, 0.3326, 0.6019], ["C", 0.6658, 0.6673, 0.6024], ["C", 0.8294, 0.0003, 0.601], ["C", 0.66, 0.1654, 0.6003], ["C", 0.8377, 0.5034, 0.6009], ["C", 0.9991, 0.8384, 0.6013], ["C", 0.9967, 0.3309, 0.6017], ["Si", 0.1676, 0.6673, 0.5586], ["Si", 0.3324, 0.0003, 0.5581], ["Si", 0.1662, 0.1668, 0.5589], ["Si", 0.3333, 0.4994, 0.5589], ["Si", 0.4995, 0.833, 0.5586], ["Si", 0.4994, 0.3331, 0.559], ["Si", 0.6663, 0.6667, 0.5591], ["Si", 0.8327, 0.9999, 0.5586], ["Si", 0.6654, 0.1664, 0.5583], ["Si", 0.8344, 0.5008, 0.5586], ["Si", 0.9999, 0.8346, 0.5587], ["Si", 0.9994, 0.3327, 0.5589], ["C", 0.1667, 0.5, 0.5445], ["C", 0.3333, 0.8333, 0.5445], ["C", 0.1667, 1.0, 0.5445], ["C", 0.3333, 0.3333, 0.5445], ["C", 0.5, 0.6667, 0.5445], ["C", 0.5, 0.1667, 0.5445], ["C", 0.6667, 0.5, 0.5445], ["C", 0.8333, 0.8333, 0.5445], ["C", 0.6667, 1.0, 0.5445], ["C", 0.8333, 0.3333, 0.5445], ["C", 0.0, 0.6667, 0.5445], ["C", 0.0, 0.1667, 0.5445], ["Si", 0.1667, 0.5, 0.502], ["Si", 0.3333, 0.8333, 0.502], ["Si", 0.1667, 1.0, 0.502], ["Si", 0.3333, 0.3333, 0.502], ["Si", 0.5, 0.6667, 0.502], ["Si", 0.5, 0.1667, 0.502], ["Si", 0.6667, 0.5, 0.502], ["Si", 0.8333, 0.8333, 0.502], ["Si", 0.6667, 1.0, 0.502], ["Si", 0.8333, 0.3333, 0.502], ["Si", 0.0, 0.6667, 0.502], ["Si", 0.0, 0.1667, 0.502], ["C", 0.1667, 0.6667, 0.4879], ["C", 0.3333, 0.0, 0.4879], ["C", 0.1667, 0.1667, 0.4879], ["C", 0.3333, 0.5, 0.4879], ["C", 0.5, 0.8333, 0.4879], ["C", 0.5, 0.3333, 0.4879], ["C", 0.6667, 0.6667, 0.4879], ["C", 0.8333, 0.0, 0.4879], ["C", 0.6667, 0.1667, 0.4879], ["C", 0.8333, 0.5, 0.4879], ["C", 0.0, 0.8333, 0.4879], ["C", 0.0, 0.3333, 0.4879], ["Si", 0.1667, 0.6667, 0.4455], ["Si", 0.3333, 0.0, 0.4455], ["Si", 0.1667, 0.1667, 0.4455], ["Si", 0.3333, 0.5, 0.4455], ["Si", 0.5, 0.8333, 0.4455], ["Si", 0.5, 0.3333, 0.4455], ["Si", 0.6667, 0.6667, 0.4455], ["Si", 0.8333, 0.0, 0.4455], ["Si", 0.6667, 0.1667, 0.4455], ["Si", 0.8333, 0.5, 0.4455], ["Si", 0.0, 0.8333, 0.4455], ["Si", 0.0, 0.3333, 0.4455], ["C", 1.0, 0.5, 0.4315], ["C", 0.1667, 0.8333, 0.4315], ["C", 0.0, 0.0, 0.4315], ["C", 0.1667, 0.3333, 0.4315], ["C", 0.3333, 0.6667, 0.4315], ["C", 0.3333, 0.1667, 0.4315], ["C", 0.5, 0.5, 0.4315], ["C", 0.6667, 0.8333, 0.4315], ["C", 0.5, 1.0, 0.4315], ["C", 0.6667, 0.3333, 0.4315], ["C", 0.8333, 0.6667, 0.4315], ["C", 0.8333, 0.1667, 0.4315], ["Si", 1.0, 0.5, 0.389], ["Si", 0.1667, 0.8333, 0.389], ["Si", 0.0, 0.0, 0.389], ["Si", 0.1667, 0.3333, 0.389], ["Si", 0.3333, 0.6667, 0.389], ["Si", 0.3333, 0.1667, 0.389], ["Si", 0.5, 0.5, 0.389], ["Si", 0.6667, 0.8333, 0.389], ["Si", 0.5, 1.0, 0.389], ["Si", 0.6667, 0.3333, 0.389], ["Si", 0.8333, 0.6667, 0.389], ["Si", 0.8333, 0.1667, 0.389], ["C", 0.1667, 0.6667, 0.3749], ["C", 0.3333, 0.0, 0.3749], ["C", 0.1667, 0.1667, 0.3749], ["C", 0.3333, 0.5, 0.3749], ["C", 0.5, 0.8333, 0.3749], ["C", 0.5, 0.3333, 0.3749], ["C", 0.6667, 0.6667, 0.3749], ["C", 0.8333, 0.0, 0.3749], ["C", 0.6667, 0.1667, 0.3749], ["C", 0.8333, 0.5, 0.3749], ["C", 0.0, 0.8333, 0.3749], ["C", 0.0, 0.3333, 0.3749], ["H", 0.1667, 0.6667, 0.3508], ["H", 0.3333, 0.0, 0.3508], ["H", 0.1667, 0.1667, 0.3508], ["H", 0.3333, 0.5, 0.3508], ["H", 0.5, 0.8333, 0.3508], ["H", 0.5, 0.3333, 0.3508], ["H", 0.6667, 0.6667, 0.3508], ["H", 0.8333, 0.0, 0.3508], ["H", 0.6667, 0.1667, 0.3508], ["H", 0.8333, 0.5, 0.3508], ["H", 0.0, 0.8333, 0.3508], ["H", 0.0, 0.3333, 0.3508], ["Si", 0.9981, 0.5024, 0.9976], ["Si", 0.1674, 0.8344, 0.9995], ["Si", 0.0004, 0.0062, 0.0016], ["Si", 0.1626, 0.3341, 0.9994], ["Si", 0.3354, 0.6716, 0.9984], ["Si", 0.3297, 0.1664, 0.9995], ["Si", 0.4947, 0.5012, 0.0015], ["Si", 0.6647, 0.8376, 0.9997], ["Si", 0.4985, 0.0053, 0.0004], ["Si", 0.661, 0.3364, 0.9999], ["Si", 0.8309, 0.6698, 0.9989], ["Si", 0.831, 0.173, 0.0006], ["C", 0.1654, 0.6669, 0.0129], ["C", 0.3301, 0.0009, 0.0142], ["C", 0.1659, 0.1703, 0.0148], ["C", 0.3288, 0.5023, 0.0139], ["C", 0.4992, 0.8366, 0.0141], ["C", 0.4957, 0.3344, 0.0145], ["C", 0.6655, 0.6696, 0.0137], ["C", 0.8314, 0.004, 0.0139], ["C", 0.6651, 0.1718, 0.0146], ["C", 0.8327, 0.5039, 0.0128], ["C", 0.9989, 0.8353, 0.0133], ["C", 0.9988, 0.3382, 0.0137], ["Si", 0.1664, 0.6663, 0.0558], ["Si", 0.3325, 1.0, 0.0564], ["Si", 0.1669, 0.1676, 0.0567], ["Si", 0.3321, 0.5004, 0.0563], ["Si", 0.4997, 0.8336, 0.0563], ["Si", 0.4991, 0.3331, 0.0566], ["Si", 0.6668, 0.6672, 0.0563], ["Si", 0.8327, 0.0007, 0.0565], ["Si", 0.6665, 0.1677, 0.0566], ["Si", 0.8337, 0.5009, 0.0559], ["Si", 0.9999, 0.8333, 0.0562], ["Si", 0.0001, 0.3348, 0.0562], ["C", 0.1667, 0.5, 0.0705], ["C", 0.3333, 0.8333, 0.0705], ["C", 0.1667, 1.0, 0.0705], ["C", 0.3333, 0.3333, 0.0705], ["C", 0.5, 0.6667, 0.0705], ["C", 0.5, 0.1667, 0.0705], ["C", 0.6667, 0.5, 0.0705], ["C", 0.8333, 0.8333, 0.0705], ["C", 0.6667, 1.0, 0.0705], ["C", 0.8333, 0.3333, 0.0705], ["C", 0.0, 0.6667, 0.0705], ["C", 0.0, 0.1667, 0.0705], ["Si", 0.1667, 0.5, 0.113], ["Si", 0.3333, 0.8333, 0.113], ["Si", 0.1667, 1.0, 0.113], ["Si", 0.3333, 0.3333, 0.113], ["Si", 0.5, 0.6667, 0.113], ["Si", 0.5, 0.1667, 0.113], ["Si", 0.6667, 0.5, 0.113], ["Si", 0.8333, 0.8333, 0.113], ["Si", 0.6667, 1.0, 0.113], ["Si", 0.8333, 0.3333, 0.113], ["Si", 0.0, 0.6667, 0.113], ["Si", 0.0, 0.1667, 0.113], ["C", 0.1667, 0.6667, 0.1272], ["C", 0.3333, 0.0, 0.1272], ["C", 0.1667, 0.1667, 0.1272], ["C", 0.3333, 0.5, 0.1272], ["C", 0.5, 0.8333, 0.1272], ["C", 0.5, 0.3333, 0.1272], ["C", 0.6667, 0.6667, 0.1272], ["C", 0.8333, 0.0, 0.1272], ["C", 0.6667, 0.1667, 0.1272], ["C", 0.8333, 0.5, 0.1272], ["C", 0.0, 0.8333, 0.1272], ["C", 0.0, 0.3333, 0.1272], ["Si", 0.1667, 0.6667, 0.1695], ["Si", 0.3333, 0.0, 0.1695], ["Si", 0.1667, 0.1667, 0.1695], ["Si", 0.3333, 0.5, 0.1695], ["Si", 0.5, 0.8333, 0.1695], ["Si", 0.5, 0.3333, 0.1695], ["Si", 0.6667, 0.6667, 0.1695], ["Si", 0.8333, 0.0, 0.1695], ["Si", 0.6667, 0.1667, 0.1695], ["Si", 0.8333, 0.5, 0.1695], ["Si", 0.0, 0.8333, 0.1695], ["Si", 0.0, 0.3333, 0.1695], ["C", 1.0, 0.5, 0.1835], ["C", 0.1667, 0.8333, 0.1835], ["C", 0.0, 0.0, 0.1835], ["C", 0.1667, 0.3333, 0.1835], ["C", 0.3333, 0.6667, 0.1835], ["C", 0.3333, 0.1667, 0.1835], ["C", 0.5, 0.5, 0.1835], ["C", 0.6667, 0.8333, 0.1835], ["C", 0.5, 1.0, 0.1835], ["C", 0.6667, 0.3333, 0.1835], ["C", 0.8333, 0.6667, 0.1835], ["C", 0.8333, 0.1667, 0.1835], ["Si", 1.0, 0.5, 0.226], ["Si", 0.1667, 0.8333, 0.226], ["Si", 0.0, 0.0, 0.226], ["Si", 0.1667, 0.3333, 0.226], ["Si", 0.3333, 0.6667, 0.226], ["Si", 0.3333, 0.1667, 0.226], ["Si", 0.5, 0.5, 0.226], ["Si", 0.6667, 0.8333, 0.226], ["Si", 0.5, 1.0, 0.226], ["Si", 0.6667, 0.3333, 0.226], ["Si", 0.8333, 0.6667, 0.226], ["Si", 0.8333, 0.1667, 0.226], ["C", 0.1667, 0.6667, 0.2402], ["C", 0.3333, 0.0, 0.2402], ["C", 0.1667, 0.1667, 0.2402], ["C", 0.3333, 0.5, 0.2402], ["C", 0.5, 0.8333, 0.2402], ["C", 0.5, 0.3333, 0.2402], ["C", 0.6667, 0.6667, 0.2402], ["C", 0.8333, 0.0, 0.2402], ["C", 0.6667, 0.1667, 0.2402], ["C", 0.8333, 0.5, 0.2402], ["C", 0.0, 0.8333, 0.2402], ["C", 0.0, 0.3333, 0.2402], ["H", 0.1667, 0.6667, 0.2642], ["H", 0.3333, 0.0, 0.2642], ["H", 0.1667, 0.1667, 0.2642], ["H", 0.3333, 0.5, 0.2642], ["H", 0.5, 0.8333, 0.2642], ["H", 0.5, 0.3333, 0.2642], ["H", 0.6667, 0.6667, 0.2642], ["H", 0.8333, 0.0, 0.2642], ["H", 0.6667, 0.1667, 0.2642], ["H", 0.8333, 0.5, 0.2642], ["H", 0.0, 0.8333, 0.2642], ["H", 0.0, 0.3333, 0.2642], ["O", 0.773, 0.411, 0.8845], ["Lu", 0.5025, 0.281, 0.6792], ["O", 0.6624, 0.8364, 0.9627], ["O", 0.6725, 0.007, 0.7695], ["O", 0.8781, 0.8458, 0.7095], ["O", 0.1066, 0.321, 0.8191], ["O", 0.3433, 0.6829, 0.9616], ["Lu", 0.4588, 0.1909, 0.8068], ["Lu", 0.4031, 0.7006, 0.8731], ["O", 0.6866, 0.348, 0.6508], ["Lu", 0.9235, 0.6363, 0.866], ["Lu", 0.1629, 0.7425, 0.8055], ["Lu", 0.691, 0.1785, 0.8665], ["O", 0.0041, 0.0133, 0.9648], ["O", 0.0757, 0.7646, 0.9007], ["O", 0.7284, 0.7112, 0.7631], ["O", 0.7892, 0.0722, 0.7123], ["O", 0.8921, 0.1708, 0.8589], ["O", 0.3191, 0.1555, 0.6524], ["O", 0.0281, 0.5115, 0.6515], ["O", 0.1856, 0.5444, 0.8909], ["Lu", 0.9199, 0.7107, 0.7413], ["O", 0.6928, 0.5098, 0.7032], ["Lu", 0.2815, 0.9305, 0.871], ["O", 0.3236, 0.1664, 0.9633], ["O", 0.6048, 0.441, 0.813], ["O", 0.4166, 0.8637, 0.7162], ["Lu", 0.3296, 0.3245, 0.9362], ["Lu", 0.3899, 0.0261, 0.7399], ["O", 0.2156, 0.6055, 0.777], ["Lu", 0.0794, 0.9297, 0.6829], ["O", 0.3209, 0.795, 0.8406], ["Lu", 0.6911, 0.6929, 0.6805], ["O", 0.8364, 0.1866, 0.9638], ["O", 0.2625, 0.1679, 0.7935], ["O", 0.0445, 0.7016, 0.7046], ["O", 0.9928, 0.5003, 0.9595], ["Lu", 0.5359, 0.9283, 0.8097], ["Lu", 0.7305, 0.2174, 0.7397], ["Lu", 0.8925, 0.1627, 0.8068], ["Lu", 0.5511, 0.4334, 0.8646], ["O", 0.1641, 0.8395, 0.6511], ["O", 0.4662, 0.9824, 0.6499], ["O", 0.6002, 0.9418, 0.8558], ["O", 0.1028, 0.8672, 0.8408], ["O", 0.152, 0.2361, 0.9038], ["O", 0.5449, 0.2433, 0.7613], ["O", 0.371, 0.4574, 0.763], ["Lu", 0.062, 0.9831, 0.8052], ["O", 0.5303, 0.649, 0.7137], ["O", 0.9914, 0.0831, 0.7699], ["Lu", 0.415, 0.6936, 0.7459], ["O", 0.6574, 0.3438, 0.9635], ["O", 0.7387, 0.6651, 0.8577], ["O", 0.5912, 0.7685, 0.9011], ["Lu", 0.0067, 0.8516, 0.9371], ["Lu", 0.9643, 0.1365, 0.9329], ["Lu", 0.8058, 0.9398, 0.7456], ["Lu", 0.795, 0.3358, 0.9344], ["O", 0.561, 0.1485, 0.706], ["O", 0.6574, 0.841, 0.6528], ["O", 0.1633, 0.3344, 0.6532], ["O", 0.5022, 0.0155, 0.9647], ["Lu", 0.3067, 0.491, 0.805], ["O", 0.7953, 0.1494, 0.651], ["O", 0.3789, 0.4909, 0.8516], ["Lu", 0.9672, 0.223, 0.6819], ["O", 0.3979, 0.3364, 0.7131], ["O", 0.1609, 0.8236, 0.9626], ["O", 0.502, 0.4948, 0.6541], ["O", 0.3407, 0.6537, 0.6525], ["O", 0.8078, 0.4956, 0.756], ["Lu", 0.2433, 0.7358, 0.6819], ["O", 0.3738, 0.9605, 0.7879], ["O", 0.052, 0.8208, 0.7778], ["O", 0.8283, 0.6802, 0.9608], ["Lu", 0.868, 0.5071, 0.6796], ["O", 0.5161, 0.4571, 0.9085], ["Lu", 0.7793, 0.9143, 0.8698], ["Lu", 0.7945, 0.4147, 0.7988], ["O", 0.1193, 0.2994, 0.7187], ["O", 0.5034, 0.7146, 0.8009], ["Lu", 0.1247, 0.3459, 0.8677], ["O", 0.9932, 0.022, 0.653], ["Lu", 0.6078, 0.9878, 0.6816], ["Lu", 0.1852, 0.6684, 0.9308], ["O", 0.2122, 0.0351, 0.7221], ["O", 0.682, 0.1897, 0.8172], ["Lu", 0.5769, 0.4712, 0.7443], ["O", 0.8482, 0.6761, 0.6519], ["O", 0.3693, 0.8452, 0.904], ["O", 0.7302, 0.127, 0.9113], ["O", 0.8999, 0.9334, 0.909], ["Lu", 0.3261, 0.4674, 0.687], ["Lu", 0.2213, 0.2195, 0.7472], ["Lu", 0.6364, 0.6512, 0.9346], ["O", 0.9651, 0.5662, 0.8251], ["Lu", 0.0693, 0.4484, 0.7417], ["O", 0.4536, 0.1619, 0.8578], ["Lu", 0.6858, 0.6908, 0.8096], ["Lu", 0.5627, 0.9252, 0.932], ["O", 0.837, 0.9217, 0.8207], ["O", 0.1542, 0.3219, 0.9626], ["O", 0.9011, 0.3618, 0.7084], ["O", 0.9012, 0.3152, 0.774], ["O", 0.4841, 0.5036, 0.9649], ["O", 0.2453, 0.5828, 0.7132]]}, "structure_after_r2scan": {"lattice_angstrom": [[9.228, 5.328, 0.0], [-9.228, 5.328, 0.0], [0.0, 0.0, 44.556]], "sites_fractional": [["Si", 0.0095, 0.5034, 0.6143], ["Si", 0.1706, 0.8342, 0.6147], ["Si", 0.9983, 0.003, 0.6163], ["Si", 0.1641, 0.3318, 0.6159], ["Si", 0.3394, 0.6666, 0.6153], ["Si", 0.3253, 0.1621, 0.6147], ["Si", 0.4993, 0.4961, 0.6161], ["Si", 0.6669, 0.8346, 0.6161], ["Si", 0.4971, 0.0049, 0.614], ["Si", 0.6697, 0.3349, 0.6136], ["Si", 0.8393, 0.6683, 0.6154], ["Si", 0.8257, 0.1642, 0.6149], ["C", 0.173, 0.6693, 0.6005], ["C", 0.331, 0.0003, 0.5999], ["C", 0.163, 0.1668, 0.6009], ["C", 0.3336, 0.4974, 0.6017], ["C", 0.5021, 0.8367, 0.6016], ["C", 0.4986, 0.3308, 0.6015], ["C", 0.6677, 0.6659, 0.6027], ["C", 0.832, 0.9998, 0.6015], ["C", 0.6651, 0.1678, 0.5998], ["C", 0.8387, 0.5023, 0.6011], ["C", 0.0025, 0.8367, 0.602], ["C", 0.9979, 0.3311, 0.6015], ["Si", 0.1682, 0.6673, 0.5584], ["Si", 0.3327, 0.9999, 0.5582], ["Si", 0.1656, 0.1665, 0.5587], ["Si", 0.3331, 0.4991, 0.559], ["Si", 0.5004, 0.834, 0.5589], ["Si", 0.4992, 0.3326, 0.5588], ["Si", 0.6667, 0.6665, 0.5592], ["Si", 0.8332, 0.9998, 0.5589], ["Si", 0.6663, 0.1667, 0.558], ["Si", 0.8344, 0.5005, 0.5585], ["Si", 0.0005, 0.8343, 0.559], ["Si", 0.9995, 0.3326, 0.5588], ["C", 0.1667, 0.5, 0.5445], ["C", 0.3333, 0.8333, 0.5445], ["C", 0.1667, 1.0, 0.5445], ["C", 0.3333, 0.3333, 0.5445], ["C", 0.5, 0.6667, 0.5445], ["C", 0.5, 0.1667, 0.5445], ["C", 0.6667, 0.5, 0.5445], ["C", 0.8333, 0.8333, 0.5445], ["C", 0.6667, 1.0, 0.5445], ["C", 0.8333, 0.3333, 0.5445], ["C", 0.0, 0.6667, 0.5445], ["C", 0.0, 0.1667, 0.5445], ["Si", 0.1667, 0.5, 0.502], ["Si", 0.3333, 0.8333, 0.502], ["Si", 0.1667, 1.0, 0.502], ["Si", 0.3333, 0.3333, 0.502], ["Si", 0.5, 0.6667, 0.502], ["Si", 0.5, 0.1667, 0.502], ["Si", 0.6667, 0.5, 0.502], ["Si", 0.8333, 0.8333, 0.502], ["Si", 0.6667, 1.0, 0.502], ["Si", 0.8333, 0.3333, 0.502], ["Si", 0.0, 0.6667, 0.502], ["Si", 0.0, 0.1667, 0.502], ["C", 0.1667, 0.6667, 0.4879], ["C", 0.3333, 0.0, 0.4879], ["C", 0.1667, 0.1667, 0.4879], ["C", 0.3333, 0.5, 0.4879], ["C", 0.5, 0.8333, 0.4879], ["C", 0.5, 0.3333, 0.4879], ["C", 0.6667, 0.6667, 0.4879], ["C", 0.8333, 0.0, 0.4879], ["C", 0.6667, 0.1667, 0.4879], ["C", 0.8333, 0.5, 0.4879], ["C", 0.0, 0.8333, 0.4879], ["C", 0.0, 0.3333, 0.4879], ["Si", 0.1667, 0.6667, 0.4455], ["Si", 0.3333, 0.0, 0.4455], ["Si", 0.1667, 0.1667, 0.4455], ["Si", 0.3333, 0.5, 0.4455], ["Si", 0.5, 0.8333, 0.4455], ["Si", 0.5, 0.3333, 0.4455], ["Si", 0.6667, 0.6667, 0.4455], ["Si", 0.8333, 0.0, 0.4455], ["Si", 0.6667, 0.1667, 0.4455], ["Si", 0.8333, 0.5, 0.4455], ["Si", 0.0, 0.8333, 0.4455], ["Si", 0.0, 0.3333, 0.4455], ["C", 1.0, 0.5, 0.4315], ["C", 0.1667, 0.8333, 0.4315], ["C", 0.0, 0.0, 0.4315], ["C", 0.1667, 0.3333, 0.4315], ["C", 0.3333, 0.6667, 0.4315], ["C", 0.3333, 0.1667, 0.4315], ["C", 0.5, 0.5, 0.4315], ["C", 0.6667, 0.8333, 0.4315], ["C", 0.5, 1.0, 0.4315], ["C", 0.6667, 0.3333, 0.4315], ["C", 0.8333, 0.6667, 0.4315], ["C", 0.8333, 0.1667, 0.4315], ["Si", 1.0, 0.5, 0.389], ["Si", 0.1667, 0.8333, 0.389], ["Si", 0.0, 0.0, 0.389], ["Si", 0.1667, 0.3333, 0.389], ["Si", 0.3333, 0.6667, 0.389], ["Si", 0.3333, 0.1667, 0.389], ["Si", 0.5, 0.5, 0.389], ["Si", 0.6667, 0.8333, 0.389], ["Si", 0.5, 1.0, 0.389], ["Si", 0.6667, 0.3333, 0.389], ["Si", 0.8333, 0.6667, 0.389], ["Si", 0.8333, 0.1667, 0.389], ["C", 0.1667, 0.6667, 0.3749], ["C", 0.3333, 0.0, 0.3749], ["C", 0.1667, 0.1667, 0.3749], ["C", 0.3333, 0.5, 0.3749], ["C", 0.5, 0.8333, 0.3749], ["C", 0.5, 0.3333, 0.3749], ["C", 0.6667, 0.6667, 0.3749], ["C", 0.8333, 0.0, 0.3749], ["C", 0.6667, 0.1667, 0.3749], ["C", 0.8333, 0.5, 0.3749], ["C", 0.0, 0.8333, 0.3749], ["C", 0.0, 0.3333, 0.3749], ["H", 0.1667, 0.6667, 0.3508], ["H", 0.3333, 0.0, 0.3508], ["H", 0.1667, 0.1667, 0.3508], ["H", 0.3333, 0.5, 0.3508], ["H", 0.5, 0.8333, 0.3508], ["H", 0.5, 0.3333, 0.3508], ["H", 0.6667, 0.6667, 0.3508], ["H", 0.8333, 0.0, 0.3508], ["H", 0.6667, 0.1667, 0.3508], ["H", 0.8333, 0.5, 0.3508], ["H", 0.0, 0.8333, 0.3508], ["H", 0.0, 0.3333, 0.3508], ["Si", 0.9972, 0.4968, 0.9981], ["Si", 0.1698, 0.8301, 0.9995], ["Si", 0.0017, 0.0014, 0.0017], ["Si", 0.1627, 0.3306, 0.9994], ["Si", 0.337, 0.6685, 0.9987], ["Si", 0.3306, 0.1625, 0.9997], ["Si", 0.4947, 0.4974, 0.0016], ["Si", 0.6662, 0.8325, 0.9998], ["Si", 0.501, 0.0029, 0.9998], ["Si", 0.6621, 0.3332, 0.0002], ["Si", 0.8324, 0.6653, 0.9996], ["Si", 0.8326, 0.1684, 0.0011], ["C", 0.1661, 0.6626, 0.0128], ["C", 0.3322, 0.9977, 0.0139], ["C", 0.1666, 0.167, 0.0147], ["C", 0.3296, 0.4994, 0.0139], ["C", 0.5011, 0.8343, 0.0138], ["C", 0.4965, 0.3313, 0.0144], ["C", 0.6661, 0.6654, 0.0137], ["C", 0.8326, 0.9997, 0.0139], ["C", 0.6664, 0.1686, 0.0145], ["C", 0.8331, 0.5, 0.0131], ["C", 0.0008, 0.8317, 0.0133], ["C", 0.9993, 0.3342, 0.014], ["Si", 0.1665, 0.6654, 0.0559], ["Si", 0.3329, 0.9994, 0.0563], ["Si", 0.167, 0.1671, 0.0566], ["Si", 0.332, 0.4998, 0.0563], ["Si", 0.5, 0.8333, 0.0562], ["Si", 0.4991, 0.3325, 0.0566], ["Si", 0.6667, 0.6664, 0.0564], ["Si", 0.8328, 0.9999, 0.0565], ["Si", 0.6665, 0.167, 0.0565], ["Si", 0.8337, 0.5001, 0.0561], ["Si", 0.0004, 0.8328, 0.0563], ["Si", 0.0002, 0.3341, 0.0564], ["C", 0.1667, 0.5, 0.0705], ["C", 0.3333, 0.8333, 0.0705], ["C", 0.1667, 1.0, 0.0705], ["C", 0.3333, 0.3333, 0.0705], ["C", 0.5, 0.6667, 0.0705], ["C", 0.5, 0.1667, 0.0705], ["C", 0.6667, 0.5, 0.0705], ["C", 0.8333, 0.8333, 0.0705], ["C", 0.6667, 1.0, 0.0705], ["C", 0.8333, 0.3333, 0.0705], ["C", 0.0, 0.6667, 0.0705], ["C", 0.0, 0.1667, 0.0705], ["Si", 0.1667, 0.5, 0.113], ["Si", 0.3333, 0.8333, 0.113], ["Si", 0.1667, 1.0, 0.113], ["Si", 0.3333, 0.3333, 0.113], ["Si", 0.5, 0.6667, 0.113], ["Si", 0.5, 0.1667, 0.113], ["Si", 0.6667, 0.5, 0.113], ["Si", 0.8333, 0.8333, 0.113], ["Si", 0.6667, 1.0, 0.113], ["Si", 0.8333, 0.3333, 0.113], ["Si", 0.0, 0.6667, 0.113], ["Si", 0.0, 0.1667, 0.113], ["C", 0.1667, 0.6667, 0.1272], ["C", 0.3333, 0.0, 0.1272], ["C", 0.1667, 0.1667, 0.1272], ["C", 0.3333, 0.5, 0.1272], ["C", 0.5, 0.8333, 0.1272], ["C", 0.5, 0.3333, 0.1272], ["C", 0.6667, 0.6667, 0.1272], ["C", 0.8333, 0.0, 0.1272], ["C", 0.6667, 0.1667, 0.1272], ["C", 0.8333, 0.5, 0.1272], ["C", 0.0, 0.8333, 0.1272], ["C", 0.0, 0.3333, 0.1272], ["Si", 0.1667, 0.6667, 0.1695], ["Si", 0.3333, 0.0, 0.1695], ["Si", 0.1667, 0.1667, 0.1695], ["Si", 0.3333, 0.5, 0.1695], ["Si", 0.5, 0.8333, 0.1695], ["Si", 0.5, 0.3333, 0.1695], ["Si", 0.6667, 0.6667, 0.1695], ["Si", 0.8333, 0.0, 0.1695], ["Si", 0.6667, 0.1667, 0.1695], ["Si", 0.8333, 0.5, 0.1695], ["Si", 0.0, 0.8333, 0.1695], ["Si", 0.0, 0.3333, 0.1695], ["C", 1.0, 0.5, 0.1835], ["C", 0.1667, 0.8333, 0.1835], ["C", 0.0, 0.0, 0.1835], ["C", 0.1667, 0.3333, 0.1835], ["C", 0.3333, 0.6667, 0.1835], ["C", 0.3333, 0.1667, 0.1835], ["C", 0.5, 0.5, 0.1835], ["C", 0.6667, 0.8333, 0.1835], ["C", 0.5, 1.0, 0.1835], ["C", 0.6667, 0.3333, 0.1835], ["C", 0.8333, 0.6667, 0.1835], ["C", 0.8333, 0.1667, 0.1835], ["Si", 1.0, 0.5, 0.226], ["Si", 0.1667, 0.8333, 0.226], ["Si", 0.0, 0.0, 0.226], ["Si", 0.1667, 0.3333, 0.226], ["Si", 0.3333, 0.6667, 0.226], ["Si", 0.3333, 0.1667, 0.226], ["Si", 0.5, 0.5, 0.226], ["Si", 0.6667, 0.8333, 0.226], ["Si", 0.5, 1.0, 0.226], ["Si", 0.6667, 0.3333, 0.226], ["Si", 0.8333, 0.6667, 0.226], ["Si", 0.8333, 0.1667, 0.226], ["C", 0.1667, 0.6667, 0.2402], ["C", 0.3333, 0.0, 0.2402], ["C", 0.1667, 0.1667, 0.2402], ["C", 0.3333, 0.5, 0.2402], ["C", 0.5, 0.8333, 0.2402], ["C", 0.5, 0.3333, 0.2402], ["C", 0.6667, 0.6667, 0.2402], ["C", 0.8333, 0.0, 0.2402], ["C", 0.6667, 0.1667, 0.2402], ["C", 0.8333, 0.5, 0.2402], ["C", 0.0, 0.8333, 0.2402], ["C", 0.0, 0.3333, 0.2402], ["H", 0.1667, 0.6667, 0.2642], ["H", 0.3333, 0.0, 0.2642], ["H", 0.1667, 0.1667, 0.2642], ["H", 0.3333, 0.5, 0.2642], ["H", 0.5, 0.8333, 0.2642], ["H", 0.5, 0.3333, 0.2642], ["H", 0.6667, 0.6667, 0.2642], ["H", 0.8333, 0.0, 0.2642], ["H", 0.6667, 0.1667, 0.2642], ["H", 0.8333, 0.5, 0.2642], ["H", 0.0, 0.8333, 0.2642], ["H", 0.0, 0.3333, 0.2642], ["O", 0.7644, 0.3792, 0.8838], ["Lu", 0.4889, 0.223, 0.6769], ["O", 0.6659, 0.8257, 0.9625], ["O", 0.5896, 0.875, 0.7653], ["O", 0.8683, 0.8229, 0.7107], ["O", 0.1013, 0.3035, 0.82], ["O", 0.3482, 0.6811, 0.9616], ["Lu", 0.4492, 0.1546, 0.8076], ["Lu", 0.4019, 0.6637, 0.8718], ["O", 0.6783, 0.3421, 0.6506], ["Lu", 0.923, 0.6069, 0.8664], ["Lu", 0.1561, 0.702, 0.8051], ["Lu", 0.689, 0.1437, 0.8673], ["O", 0.0045, 0.0013, 0.9647], ["O", 0.0724, 0.7388, 0.9013], ["O", 0.7162, 0.6719, 0.7644], ["O", 0.777, 0.0489, 0.7137], ["O", 0.8912, 0.1354, 0.8599], ["O", 0.3065, 0.1508, 0.6511], ["O", 0.0347, 0.5168, 0.6507], ["O", 0.1828, 0.512, 0.892], ["Lu", 0.901, 0.669, 0.7406], ["O", 0.7099, 0.5042, 0.706], ["Lu", 0.2772, 0.8964, 0.8709], ["O", 0.3241, 0.1589, 0.9634], ["O", 0.6028, 0.4037, 0.8151], ["O", 0.4015, 0.8276, 0.7129], ["Lu", 0.3247, 0.3145, 0.9371], ["Lu", 0.3889, 0.9856, 0.7409], ["O", 0.2253, 0.5741, 0.7777], ["Lu", 0.0675, 0.8949, 0.6833], ["O", 0.3132, 0.7604, 0.8407], ["Lu", 0.6837, 0.669, 0.68], ["O", 0.8392, 0.1781, 0.9642], ["O", 0.2522, 0.1362, 0.7956], ["O", 0.0309, 0.6807, 0.7033], ["O", 0.9885, 0.4886, 0.9598], ["Lu", 0.5206, 0.8821, 0.8115], ["Lu", 0.7366, 0.2243, 0.7367], ["Lu", 0.8985, 0.1333, 0.8092], ["Lu", 0.5514, 0.3922, 0.8672], ["O", 0.1772, 0.8328, 0.6517], ["O", 0.4923, 0.0234, 0.6505], ["O", 0.5946, 0.9127, 0.8572], ["O", 0.0945, 0.8287, 0.8408], ["O", 0.1431, 0.2015, 0.9056], ["O", 0.5313, 0.2085, 0.7619], ["O", 0.3633, 0.4151, 0.763], ["Lu", 0.0539, 0.9403, 0.8043], ["O", 0.5209, 0.6104, 0.7135], ["O", 0.9805, 0.0463, 0.7708], ["Lu", 0.4142, 0.6718, 0.7438], ["O", 0.66, 0.3391, 0.9637], ["O", 0.7397, 0.6341, 0.8593], ["O", 0.5833, 0.7379, 0.9013], ["Lu", 0.0112, 0.8382, 0.9378], ["Lu", 0.9488, 0.1081, 0.9327], ["Lu", 0.7902, 0.9056, 0.746], ["Lu", 0.79, 0.3131, 0.9358], ["O", 0.5553, 0.1157, 0.7077], ["O", 0.6649, 0.8339, 0.6535], ["O", 0.1556, 0.3255, 0.6532], ["O", 0.5089, 0.0118, 0.9638], ["Lu", 0.3112, 0.4492, 0.8064], ["O", 0.8027, 0.1518, 0.6516], ["O", 0.3612, 0.4295, 0.8548], ["Lu", 0.9643, 0.1752, 0.6812], ["O", 0.402, 0.3014, 0.7116], ["O", 0.1663, 0.8138, 0.9625], ["O", 0.5009, 0.4887, 0.6535], ["O", 0.3538, 0.6633, 0.6519], ["O", 0.7957, 0.4508, 0.7571], ["Lu", 0.2166, 0.6872, 0.6814], ["O", 0.3621, 0.9274, 0.7901], ["O", 0.0424, 0.7769, 0.777], ["O", 0.8331, 0.6719, 0.9615], ["Lu", 0.8626, 0.482, 0.6786], ["O", 0.5192, 0.4345, 0.9099], ["Lu", 0.7709, 0.879, 0.8705], ["Lu", 0.7879, 0.3732, 0.8002], ["O", 0.1189, 0.2525, 0.7182], ["O", 0.4985, 0.6651, 0.8173], ["Lu", 0.1282, 0.3156, 0.8693], ["O", 0.9932, 0.0095, 0.6539], ["Lu", 0.5938, 0.9586, 0.6816], ["Lu", 0.1799, 0.6431, 0.9314], ["O", 0.2145, 0.9985, 0.7219], ["O", 0.6789, 0.1422, 0.8164], ["Lu", 0.5684, 0.4379, 0.7441], ["O", 0.853, 0.6689, 0.6526], ["O", 0.3621, 0.8109, 0.9031], ["O", 0.727, 0.097, 0.9121], ["O", 0.887, 0.9011, 0.91], ["Lu", 0.3255, 0.4297, 0.6872], ["Lu", 0.2235, 0.1781, 0.7469], ["Lu", 0.6426, 0.6349, 0.9351], ["O", 0.9591, 0.5295, 0.8253], ["Lu", 0.0772, 0.3987, 0.7433], ["O", 0.4541, 0.1288, 0.8584], ["Lu", 0.6867, 0.6545, 0.812], ["Lu", 0.5479, 0.8944, 0.9332], ["O", 0.8355, 0.8892, 0.8214], ["O", 0.1544, 0.3192, 0.9626], ["O", 0.9158, 0.3509, 0.7085], ["O", 0.8877, 0.2659, 0.7733], ["O", 0.4832, 0.4969, 0.9649], ["O", 0.2346, 0.5412, 0.7127]]}, "definitions": "The barrier for holes is the channel's valence edge less the insulator's, and that for electrons is the insulator's conduction edge less the channel's. By our own rule, the glass's valence edge passes over one filled level for every 20 anions, which in oxides usually puts it 0.2 to 0.7 eV under the highest, and with nitrogen can put it further. Its conduction edge passes over up to as many empty levels that are spread over fewer than ten atoms.", "notes_on_the_results": {"caveats": ["Half or more of this design's stacks partly crystallised, so its mean barriers aren't those of a wholly amorphous insulator."]}, "run_times": ["r²SCAN and HSE06 on the channel's crystal (8 atoms): 8 s on 16 vCPUs (Intel Xeon).", "melt, quench and vibrations of the glass with PET-MAD, 6 runs (100 atoms): 776 to 1,995 s each on 4 vCPUs (AMD EPYC, Intel Xeon).", "r²SCAN relaxation of the glass in the DFT code, 6 runs (100 atoms): 135 to 831 s each on 16 vCPUs (AMD EPYC).", "levels of the glass in the DFT code, once with HSE06 and twice with dielectric-dependent PBE0, 6 runs (100 atoms): 531 to 915 s each on 16 vCPUs (AMD EPYC, Intel Xeon).", "melt and quench of the insulator on the channel with PET-MAD, 10 runs (275 atoms): 764 to 1,769 s each on 16 vCPUs (AMD EPYC, Intel Xeon).", "r²SCAN relaxation of the stack in the DFT code, 10 runs (371 atoms): 278 to 1,493 s each on 16 vCPUs (AMD EPYC, Intel Xeon)."]}